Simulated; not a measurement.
{"formula": "KScSeS", "space_group": "R3m", "property": "effective masses", "method": {"name": "r²SCAN without spin–orbit coupling or phonons, as the bare bands' conductivity masses, averaged over each edge's carriers at 300 K", "program": "The DFT code and BoltzTraP2 26.3.1", "known_error": "In our tests against HSE06 with spin–orbit coupling, r²SCAN's mean masses were 8% off for the electrons of 12 semiconductors and 13% off for the holes of nine, which were mostly too light."}, "notes": ["A carrier's mass is the harmonic mean over directions.", "The distance to the next band is the least at one k-point, among the states within 0.1 eV of the edge.", "Spin–orbit coupling splits a degenerate valence top, and can make the holes' density-of-states mass lighter.", "Coordinates of k are in the reciprocal axes of the conventional cell.", "The remaining notes are on the crystal's structure and ground state.", "The gap in r²SCAN is typically 20 to 30% too narrow, by our tests."], "values": {"electron_mass_mₑ": 0.77, "electron_masses_by_direction_mₑ": {"in the ab plane": 0.65, "along c": 1.2}, "electron_density_of_states_mass_mₑ": 2.0, "effective_density_of_conduction_states_at_300_K_per_cm3": 7.2e+19, "conduction_bottom_at": "zone-boundary point k = (0, 0.5, 1)", "distance_to_the_next_conduction_band_eV": 1.37, "hole_mass_mₑ": 0.68, "hole_masses_by_direction_mₑ": {"in the ab plane": 0.48, "along c": 4.6}, "hole_density_of_states_mass_mₑ": 1.5, "effective_density_of_valence_states_at_300_K_per_cm3": 4.5e+19, "valence_top_at": "Γ", "distance_to_the_next_valence_band_eV": 0.0}, "structure": {"cell": {"a": 3.908, "c": 22.232}, "sites": [["K", "3a", 0, 0, 0], ["Sc", "3a", 0, 0, 0.4939], ["Se", "3a", 0, 0, 0.2291], ["S", "3a", 0, 0, 0.7661]], "relaxed_in": "r²SCAN", "starting_structure": "a calculated one from the Open Quantum Materials Database"}, "ground_state": {"method": "r²SCAN", "program": "dft", "energy_above_hull_meV_per_atom": 6, "magnetic_order": "none"}, "notes_on_the_results": {"notes": ["Two bands meet at the valence top, to within 5 meV."]}, "run_times": {"this_property": ["r²SCAN single point with band energies, 6 runs (4 atoms, 100 k-points): from 15 s (bands at 66 k-points) to 27 s (bands at 204 k-points) on 4 vCPUs (Intel Xeon), summing to 2.2 min.", "BoltzTraP2, band interpolation and Boltzmann transport (4 atoms, 3 bands, 757 irreducible k-points): 56 s on 4 vCPUs (AMD EPYC).", "Together these used 13 vCPU-minutes."]}}